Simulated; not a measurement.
{"formula": "Zr4Cr4MnFe3", "space_group": "Amm2", "property": "orbital make-up of the electronic states", "method": {"name": "r²SCAN, with Löwdin's projections of the states", "program": "our DFT code", "known_error": "In our tests on 61 crystals, our DFT code and VASP agreed within 0.05 eV on a centre and 1 point on a share nine times in ten, but another choice of orbitals often changes a share by 10 to 60% of itself, and typically moves a centre by 0.1 eV, or by 0.3 for an early metal's d and 0.7 for a metal's p."}, "notes": ["Our DFT code projects the states on free atoms' orbitals, made orthogonal by Löwdin's method, and our own script averages over energy, so counts and shares are approximate.", "A shell's centre is the mean energy of the middle 80% of its filled states, over all its element's atoms, and its marks are the means around their 10% and 90% points. Its count includes its share of the bonds, so a formally empty shell has one too.", "Energies are from the Fermi level, and states are counted down to −12 eV, or −17 for Zr 4d and Cr 3d. A shell may have gaps between its marks, so its centre is a mean and needn't be a level. Weight in a distant band can pull a mark far out, and the centre too.", "Densities of states are of both spins, and are converged to about 5%, except beside narrow peaks and in dips. Those at the Fermi level are averaged over about 0.1 eV, so beside a steep edge they take in its tail.", "The rest of the states lies in shells that aren't named, such as most elements' outer s, or in no orbital, as between the atoms. Most metals' empty p shells aren't projected on, so their neighbours' counts and shares take in part of that weight.", "The remaining notes are on the crystal's structure and ground state.", "r²SCAN puts the magnetic metals Cr, Fe and Co too low in energy beside many of their compounds, so one that has been made can seem unstable, most of all where that element is among its competing phases.", "r²SCAN can give a metal moments that are too large, or that the real one lacks, and can choose the wrong order.", "r²SCAN's large moments on Cr made several metals' volumes over 5% too large in our tests."], "caution": "The crystal's structure or ground state is in some doubt; see the notes after the results.", "values": {"filled_shells": {"Zr 4d": {"electrons_per_atom": 3.2, "centre_eV": -1.9, "lower_mark_eV": -4.0, "upper_mark_eV": -0.4}, "Cr 3d": {"electrons_per_atom": 5.0, "centre_eV": -2.08, "lower_mark_eV": -3.5, "upper_mark_eV": -0.6}, "Mn 3d": {"electrons_per_atom": 5.7, "centre_eV": -2.38, "lower_mark_eV": -3.9, "upper_mark_eV": -0.8}, "Fe 3d": {"electrons_per_atom": 6.7, "centre_eV": -2.65, "lower_mark_eV": -4.0, "upper_mark_eV": -0.8}}, "states_at_the_fermi_level_per_eV_per_atom": 0.66, "mean_states_per_eV_per_atom_in_ranges_from_the_fermi_level": {"−1.5 to 0 eV": 1.12, "−0.3 to 0 eV": 0.78, "0 to 0.3 eV": 0.89, "0 to 1.5 eV": 1.11}, "shares_at_the_fermi_level_percent": {"Zr 4d": 33, "Cr 3d": 30, "Fe 3d": 17, "Mn 3d": 5, "the rest": 15}, "states_at_the_fermi_level_per_eV_per_atom_of_its_element": {"Zr 4d": 0.64, "Cr 3d": 0.6, "Mn 3d": 0.36, "Fe 3d": 0.46}}, "structure": {"cell": {"a": 8.372, "b": 5.079, "c": 8.912}, "sites": [["Zr", "4c", 0.1912, 0, 0], ["Zr", "4c", 0.3192, 0, 0.3316], ["Cr", "4c", 0.2533, 0, 0.6631], ["Cr", "4d", 0, 0.242, 0.259], ["Mn", "2b", 0.5, 0, 0.8354], ["Fe", "2a", 0, 0, 0.5054], ["Fe", "4e", 0.5, 0.2429, 0.0806]], "relaxed_in": "r²SCAN", "starting_structure": "a calculated one, made by putting other elements into a structure from the Materials Project or the Crystallography Open Database and relaxing it with the learned potential PET-OMat"}, "ground_state": {"method": "r²SCAN", "program": "our DFT code", "energy_above_hull_meV_per_atom": 110, "magnetic_order": "ferrimagnetic"}, "notes_on_the_results": {"notes": ["Within 1.5 eV of the Fermi level the density of states, per eV and atom and averaged over about 0.1 eV, is highest (1.48) at +0.80 eV. Within 1.5 eV of the Fermi level it is lowest (0.64) at −0.05 eV.", "The remaining notes are on the crystal's structure and ground state.", "In its magnetic order, a distortion strains the crystal by up to 0.7% and shifts atoms by up to 0.08 Å, which is averaged out in the structure that is given."]}, "run_times": {"this_property": ["Our DFT code, r²SCAN single point with density of states (12 atoms, 320 k-points, 1,800-point k-mesh for the density of states, spin-polarised): 4.2 min on 16 vCPUs (AMD EPYC)."]}}